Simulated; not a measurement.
{"formula": "Gd2SiI2", "space_group": "P-3m1", "property": "Bader charges", "method": {"name": "r²SCAN+rVV10, with Bader's analysis of the density", "program": "our DFT code", "known_error": "In our tests on over 100 crystals, our DFT code's and VASP's mean charges of an element differed by 0.01 e in the median, and by about 0.3 e at most, in perchlorates, where our DFT code's match a calculation with all the electrons."}, "notes": ["A Bader charge is not an oxidation state: in a salt it's usually smaller, and in an alloy it also counts how the atoms share the space.", "Our own script averages the atoms' charges, and gives any maximum of the density on a bond between two like atoms of a non-metal or metalloid to those atoms.", "The values leave out spin–orbit coupling.", "The remaining notes are on the crystal's structure and ground state.", "r²SCAN+rVV10 can choose the wrong magnetic order, or give one to a crystal that really has none."], "caution": "The crystal's structure or ground state is in some doubt; see the notes after the results.", "values": {"mean_charges_e": {"Gd": 1.65, "Si": -1.95, "I": -0.68}, "mean_basin_volumes_Å3": {"Gd": 18.9, "Si": 34.5, "I": 46.5}}, "structure": {"cell": {"a": 4.239, "c": 10.657}, "sites": [["Gd", "2d", "1/3", "2/3", 0.1482], ["Si", "1a", 0, 0, 0], ["I", "2d", "1/3", "2/3", 0.6627]], "relaxed_in": "r²SCAN+rVV10", "starting_structure": "a calculated one from the Open Quantum Materials Database"}, "ground_state": {"method": "r²SCAN+rVV10", "program": "our DFT code", "energy_above_hull_meV_per_atom": 0, "magnetic_order": "antiferromagnetic"}, "notes_on_the_results": {"notes": ["The remaining notes are on the crystal's structure and ground state.", "In r²SCAN+rVV10, a gap as narrow as this crystal's is often half the real one, or less."]}, "run_times": {"this_property": ["Our DFT code, r²SCAN+rVV10 single point with Bader charges (10 atoms, 288 k-points, spin-polarised): 3.6 min on 16 vCPUs (Intel Xeon)."]}}